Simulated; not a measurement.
{"formula": "YPd4CuIn2", "space_group": "R-3m", "property": "plasma frequency and Fermi velocity", "method": {"name": "r²SCAN", "program": "The DFT code and BoltzTraP2 26.3.1", "known_error": "In our tests on 28 metals, its plasma frequencies missed the measured ones by 13% in the median and were mostly too high, most of all in the magnets Fe and FeSn, at 1.7 and 2.6 times the measured."}, "notes": ["BoltzTraP2 interpolated the bands from 396 irreducible k-points. The sums over the Fermi surface are at 300 K, without spin–orbit coupling. The plasma frequency is Drude's, unscreened. All electrons are taken to have one mean free path λ, which isn't calculated. Correlations that make electrons heavier are left out."], "structure": {"cell": {"a": 4.569, "c": 23.097}, "sites": [["Y", "3a", 0, 0, 0], ["Pd", "6c", 0, 0, 0.1268], ["Pd", "6c", 0, 0, 0.3892], ["Cu", "3b", 0, 0, 0.5], ["In", "6c", 0, 0, 0.2448]], "relaxed_in": "r²SCAN", "starting_structure": "a calculated one from the Alexandria database"}, "values": {"plasma_frequency_eV": 5.68, "rms_fermi_velocity_1e5_m_per_s": 7.54, "resistivity_times_mean_free_path_1e-16_ohm_m2": 11.8, "lowest_plasma_frequency_eV": 4.2, "highest_plasma_frequency_eV": 6.29, "resistivity_times_mean_free_path_along_best_axis_1e-16_ohm_m2": 9.78, "resistivity_times_mean_free_path_along_worst_axis_1e-16_ohm_m2": 19.8}, "ground_state": {"method": "r²SCAN", "program": "dft", "energy_above_hull_meV_per_atom": 53, "magnetic_order": "none"}, "notes_on_the_results": {"notes": ["The plasma frequency is 6.29 eV in the ab plane and 4.20 along c, with a root mean square of 5.68. On their own k-mesh, these sums have 0.38 states per eV and atom at the Fermi level.", "The resistivity times λ is 9.78 × 10⁻¹⁶ Ω m² in the ab plane and 19.8 along c, with a harmonic mean of 11.8."]}, "run_times": {"this_property": ["r²SCAN single point with band energies (8 atoms, 392 k-points, bands at 58 k-points): 15 s on 4 vCPUs (AMD EPYC).", "r²SCAN single point with band energies, 4 runs (8 atoms, 392 k-points): from 5 s (bands at 169 k-points) to 15 s (bands at 320 k-points) on 16 vCPUs (AMD EPYC), summing to 47 s.", "BoltzTraP2, band interpolation and Boltzmann transport, 3 runs (8 atoms, 4 bands): from 7 s (58 irreducible k-points) to 11 s (396 irreducible k-points) on 4 vCPUs (AMD EPYC), summing to 26 s.", "Together these used 15 vCPU-minutes."]}}